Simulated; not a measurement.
{"formula": "Ba2MgSnTe5", "space_group": "Cmc2_1", "property": "a calculation that gave no result", "of": {"calculation": "an absorption spectrum with spin–orbit coupling", "settings": {"gap": "HSE06", "wavelength": 589, "thickness": 500}}, "method": {"name": "an absorption spectrum with spin–orbit coupling, for the crystal as relaxed in r²SCAN+rVV10", "program": "dft"}, "notes": ["The remaining notes are on the crystal's structure and ground state.", "The ground state's two gaps alone don't show whether spin–orbit coupling has inverted the bands."], "caution": "The crystal's structure or ground state is in some doubt; see the notes after the results.", "structure": {"cell": {"a": 4.453, "b": 21.295, "c": 13.623}, "sites": [["Ba", "4a", 0, 0.1249, 0], ["Ba", "4a", 0, 0.1272, 0.3769], ["Mg", "4a", 0, 0.2284, 0.7241], ["Sn", "4a", 0, 0.4329, 0.1375], ["Te", "4a", 0, 0.0356, 0.7571], ["Te", "4a", 0, 0.2913, 0.3568], ["Te", "4a", 0, 0.3113, 0.0696], ["Te", "4a", 0, 0.3566, 0.6895], ["Te", "4a", 0, 0.4959, 0.9615]], "relaxed_in": "r²SCAN+rVV10", "starting_structure": "a calculated one from the Alexandria database"}, "ground_state": {"method": "r²SCAN+rVV10", "program": "dft", "energy_above_hull_meV_per_atom": 38, "magnetic_order": "none"}, "notes_on_the_results": {"notes": ["With spin–orbit coupling r²SCAN's bands have no gap, against 0.10 eV without it, and a metal's spectrum with the coupling hasn't been set up here.", "The remaining notes are on the crystal's structure and ground state.", "In r²SCAN+rVV10, a gap as narrow as this crystal's is often half the real one, or less."]}, "run_times": {"this_calculation": ["r²SCAN single point (18 atoms, 20 k-points): 25 s on 4 vCPUs (AMD EPYC).", "r²SCAN single point (18 atoms, 81 k-points): 16 s on 16 vCPUs (AMD EPYC).", "r²SCAN single point with band energies, 2 runs (18 atoms, 40 k-points): 15 s (bands at 18 k-points) and 45 s (bands at 67 k-points) on 16 vCPUs (AMD EPYC).", "r²SCAN+SOC single point with band energies (18 atoms, 24 k-points, with a search for the band edges over many further k-points): 2.2 min on 16 vCPUs (AMD EPYC).", "Together these used 57 vCPU-minutes."]}}